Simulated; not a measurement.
{"formula": "HgGa4As4Se", "space_group": "R3m", "property": "refractive index and optical absorption", "method": {"name": "r²SCAN+rVV10 by independent particles, moved to HSE06's gap, without excitons, local fields, phonons or spin–orbit coupling", "program": "dft", "known_error": "In our tests on 54 crystals with direct gaps over 1.2 eV, it missed the refractive index measured below the gap by 3% on average, while Abbe numbers were about a quarter too high, and absorption near the edge was often only half the measured."}, "notes": ["If p, d or f levels of Hg form a band edge, spin–orbit coupling mixes them, which can shrink the spread between polarisations.", "The remaining notes are on the crystal's structure and ground state.", "Without spin–orbit coupling, a narrow gap in r²SCAN+rVV10 of a compound of Sb, Te, Hg or Tl can be too wide as well as too narrow.", "With spin–orbit coupling a gap in r²SCAN+rVV10 is usually too narrow, so it needn't be nearer the real one than the gap without."], "caution": "Some of these results are doubtful; see the notes after them.", "values": {"refractive_index_at_long_wavelengths": 3.28, "electronic_permittivity": 10.7, "refractive_index_at_589_nm": 3.76, "refractive_index_at_589_nm_by_polarisation": {"across c": 3.71, "along c": 3.86}, "birefringence_at_long_wavelengths": 0.078, "birefringence_at_589_nm": 0.151, "abbe_number": null, "onset_of_direct_absorption_at_1_per_μm_eV": 1.1, "onset_above_band_gap_eV": 0.11, "onset_of_direct_absorption_at_10_per_μm_eV": 2.34, "direct_absorption_at_589_nm_per_μm": 6.8, "efficiency_of_an_ideal_solar_cell_0.5_μm_thick_by_direct_absorption_percent": 27.8}, "structure": {"cell": {"a": 4.026, "c": 50.367}, "sites": [["Hg", "3a", 0, 0, 0], ["Ga", "3a", 0, 0, 0.1949], ["Ga", "3a", 0, 0, 0.3992], ["Ga", "3a", 0, 0, 0.5925], ["Ga", "3a", 0, 0, 0.7971], ["As", "3a", 0, 0, 0.0503], ["As", "3a", 0, 0, 0.2436], ["As", "3a", 0, 0, 0.4479], ["As", "3a", 0, 0, 0.8457], ["Se", "3a", 0, 0, 0.6403]], "relaxed_in": "r²SCAN+rVV10", "starting_structure": "a calculated one, made by putting other elements into a structure from the Materials Project or the Crystallography Open Database and relaxing it with the learned potential PET-OMat"}, "ground_state": {"method": "r²SCAN+rVV10", "program": "dft", "energy_above_hull_meV_per_atom": 17, "magnetic_order": "none"}, "notes_on_the_results": {"notes": ["Every transition is moved up by 0.42 eV, which makes the least direct gap 0.99 eV, as in HSE06. That is also its band gap.", "The transition across r²SCAN+rVV10's least direct gap, at Γ, is allowed: its Kane energy 2|p|²/m is 8.71 eV, as a mean over polarisations (13 across c and 0.00 along c). That is summed over the 2 transitions within about 0.03 eV of the lowest.", "Some polarisation reaches 1 per μm at 1.03 eV, and at 1.30 eV all of them do, a spread of 0.28 eV. By axis, it is first reached at 1.03 eV across c and 1.30 eV along c.", "Up to 8 eV, the mean ε₂, smoothed, has a peak of 21 at 5.0 eV.", "Light of 589 nm lies above the direct gap, so the index there is the real part of a complex one, which we haven't tested and which can change fast with the wavelength. The mean index rises by 0.5992 from 656 to 486 nm, for an Abbe number of 4.6, which doesn't count, since the crystal absorbs at or near those wavelengths.", "Sunlight (AM1.5G) offers 49.0 mA/cm² above the band gap of 0.99 eV, of which a film 500 nm thick on a mirror, with no reflection at its front, absorbs 43.5. With only the radiative loss of a perfect absorber with that gap, a film's efficiency would be 27.8%.", "Spin–orbit coupling, which is left out, narrows the least direct gap by 0.13 eV, and may move the onsets by as much.", "The onsets share the error of HSE06's gap. In our tests on 27 semiconductors to which it gave under 1 eV, HSE06 missed the measured gap by 0.2 eV on average."]}, "run_times": {"this_property": ["HSE06 single point (10 atoms, 100 k-points): 61 s on 16 vCPUs (AMD EPYC).", "r²SCAN+rVV10 single point with independent-particle optics, 2 runs (10 atoms, 169 k-points): 44 s (1 k-point for the optics, 16 empty bands) and 4.3 min (44 empty bands) on 4 vCPUs (AMD EPYC).", "Together these used 36 vCPU-minutes."]}}